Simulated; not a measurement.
{"formula": "LaAsS", "space_group": "Pnma", "property": "spin–orbit splittings at the band edges", "method": {"name": "r²SCAN with spin–orbit coupling", "program": "dft", "known_error": "In our tests on 11 semiconductors with no atom heavier than tellurium, r²SCAN's split-off energies were typically 5% under the measured ones (in Carrier and Wei, arXiv:cond-mat/0403409), while its gaps are usually too narrow, and its spin splittings have had only one test against measurement (Sakano et al., arXiv:1205.3005)."}, "notes": ["The bands, and so the gap, were made self-consistent with spin–orbit coupling, with no atom moved.", "The crystal has an inversion, which with time reversal keeps every level twofold, so no band's spins are split.", "Coordinates of k are in the reciprocal axes of the conventional cell.", "The remaining notes are on the crystal's structure and ground state.", "A crystal with this formula and space group has been made, but this one began from another, predicted structure, and needn't have the same arrangement of atoms."], "caution": "The crystal's structure or ground state is in some doubt; see the notes after the results.", "structure": {"cell": {"a": 5.751, "b": 5.74, "c": 17.665}, "sites": [["La", "4c", 0.0099, 0.25, 0.1439], ["La", "4c", 0.4893, 0.25, 0.8501], ["As", "8d", 0.213, 0.0332, 0.5021], ["S", "4c", 0.0087, 0.25, 0.3123], ["S", "4c", 0.4926, 0.25, 0.6831]], "relaxed_in": "r²SCAN", "starting_structure": "a guess, made by putting other elements into another crystal's structure, and relaxing or resizing it with learned potentials"}, "values": {"r²SCAN_gap_without_the_coupling_eV": 0.49, "r²SCAN_gap_with_the_coupling_eV": 0.46, "valence_top_at": "zone-boundary point k = (0.5, 0, 0.5)", "conduction_bottom_at": "zone-boundary point k = (0.5, 0, 0)", "valence_spin_splitting_meV": 0, "valence_spin_splitting_coefficient_α_eV_Å": 0, "conduction_spin_splitting_meV": 0, "conduction_spin_splitting_coefficient_α_eV_Å": 0}, "ground_state": {"method": "r²SCAN", "program": "dft", "energy_above_hull_meV_per_atom": 0, "magnetic_order": "none"}, "notes_on_the_results": {"notes": ["Without the coupling, neither edge is a threefold level that lies clear of the other bands, so no split-off energy is given.", "The remaining notes are on the crystal's structure and ground state.", "Learned potentials relaxed some other structures of this formula and put them higher, and DFT didn't calculate them, so one may still be lower.", "In r²SCAN, a gap as narrow as this crystal's is often half the real one, or less."]}, "run_times": {"this_property": ["r²SCAN+SOC single point with band energies (24 atoms, 32 k-points, with a search for the band edges over many further k-points): 56 s on 16 vCPUs (AMD EPYC)."]}}